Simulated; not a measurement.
{"defect": "Al in place of Ga", "place": "1.1 Å into the amorphous InGaZnO₄ from interface 1, amorphous InGaZnO₄ under amorphous Al₂O₃", "stack": "amorphous Al₂O₃ on amorphous InGaZnO₄", "series": ["Al on the Ga site of amorphous InGaZnO₄ in a stack of amorphous Al₂O₃ on amorphous InGaZnO₄, by its depth at interface 1, amorphous InGaZnO₄ under amorphous Al₂O₃"], "model": "The clean cell has 270 atoms and is 11.0 × 11.0 Å in the plane. It repeats 14 Å of amorphous InGaZnO₄ and 11 Å of amorphous Al₂O₃, with no vacuum. The periodic stack has 14 Å of amorphous InGaZnO₄ and 11 Å of amorphous Al₂O₃, with two abrupt interfaces and no hydrogen. Both glasses were melted and quenched together, with walls to keep their cations from mixing, on the learned potential NEP89, and then annealed on the learned potential PET-MAD, while a restraint kept the layers from polarising along the normal. This one was chosen from 8 that r²SCAN relaxed, by their energies, gaps, built-in fields and odd coordinations. r²SCAN aged it by keeping whichever of 630 local disturbances lowered it, and relaxed its atoms and its period at a fixed area. The disorder of so small a cell leaves a built-in field of about 0.4 V/nm in the amorphous InGaZnO₄, in r²SCAN. It is one model of many possible local structures.", "method": "Plane-wave PAW DFT in our DFT code, with waves that fade out about a cutoff of 510 eV and end at 561, the one k-point (¼, ¼, ¼) and 0.01 eV of Gaussian smearing. The meta-GGA r²SCAN and the screened hybrid HSE06 each relaxed all the atoms, at a fixed lattice. The learned potential PET-MAD, which knows no charge, relaxed 48 starts near this site and proposed 16 forms. Rough neutral single points, and then the relaxed states' orbitals, suggested which charges could be stable with the Fermi level between about 0.0 and 4.2 eV on HSE06's scale below. No charge past ±4 was tried, nor past ±2 in a cell that differs from the clean one only by an O atom or an added H. r²SCAN relaxed the likeliest forms, and some that were built by rule, with the charge +2, +1, 0 or −1. In each charge that it held, it also relaxed any new form among the lowest two that another learned potential found from those forms and 32 or more distortions. That search had two rounds, whose starts and forms are counted together, repeats included. The second had more and other distortions, and handed up to twice as many forms to r²SCAN. HSE06 relaxed the lowest of them and further starts, with the charge +2, +1, 0 or −1. Each charge's lowest state was then solved again, in every functional, with a free spin and a search for lower electronic states. A charge counts only if it stays at the defect. Its periodic images are removed by this study's own solution of Komsa and Pasquarello's model, with a Gaussian charge and a fitted dipole between layers of calculated permittivity, lined up at the far atoms. As a check, HSE06 relaxed each state again in a cell of twice the area, without that search. A layer's band edges are calculated apart, in the same functional on a k-mesh, and lined up by the potential at its inner atoms. They are the bulk material's, and lack a thin layer's confinement, though a monolayer's are those of the lone sheet. A crystal's have r²SCAN's shift from spin–orbit coupling, which nothing else has, and a glass's lie in the tails of its bands. No energy has vibrations or temperature.", "known_errors": "Against 10 measured levels of dangling bonds at Si and SiC under SiO₂, HSE06 was 0.58 eV off on average (28% of the gap). That failed our check, as it did no better between like cases than predicting no change. On Si its +1/0 levels were on average 0.31 eV too low (28%), and its 0/−1 levels 0.13 eV too high (12%). On SiC those of a C adatom over a second-layer C, which may not be the measured centre, were 2.01 eV too high (62%). Against 46 measured levels of main-group defects in bulk crystals, placed in the middle of such stacks' channels, HSE06 gave a value for 43, and was 0.13 eV off on average (7% of the gap). That missed our marks, but beat predicting no change between like cases. Against 24 measured levels of transition metals placed likewise, HSE06 was 0.18 eV off on average (13% of the gap). That passed our check. Against 9 measured levels in insulators, which are less surely assigned, HSE06 gave a value for 7, and was 0.54 eV off on average (8% of the insulator's calculated gap), mostly too low. That missed our marks, but beat predicting no change between like cases. Against 36 measured valence offsets at insulators, HSE06 was 0.73 eV off on average (36% of their size), mostly too low. That missed our marks, but beat predicting no change between like cases. HSE06's isotropic hyperfine couplings were a median of 22% from 9 measured ones. That missed our marks, but beat predicting no change between like cases. This stack's HSE06 barrier for holes from amorphous InGaZnO₄ into amorphous Al₂O₃, as a mean over its interfaces, is 1.21 eV (127%) under one laboratory's measurement, and has the opposite sign, so which side's band edge is the higher is probably wrong here. A 4×4 k-mesh moved r²SCAN's formation energies of seven defects by up to 0.03 eV (about 1%) in a stack on Si that is 12 Å wide, and a Si vacancy's by 0.18 eV (about 5%) in one of 11 Å. The search for forms had one round unless the method says two, and it can miss a lower one, above all in a glass. After one round, a harder search put some charge over 0.1 eV lower in r²SCAN in 18 of 70 random defects, by 0.55 eV on average (19% of those formation energies) and up to 1.3. After two, a third round did so in 8 of 50 others, by 0.47 eV on average (23% of those formation energies) and up to 1.0. A state with fewer than two unpaired electrons had our DFT code's light search for lower electronic states, and its standard one lowered none of 180 such states. In 139 defects, VASP's r²SCAN levels on the same structures differed by 0.02 eV on average (0.8% of the first layer's HSE06 gap).", "notes": ["A level within about 1 eV of an edge of amorphous InGaZnO₄ may be that of a carrier which the glass traps by itself, beside the defect.", "In HSE06 the valence band of amorphous Al₂O₃ reaches into the gap of amorphous InGaZnO₄, to 0.40 eV, so a level or a Fermi level under that lies in that band."], "conventions": "Edges, levels and orbitals count from each functional's own valence edge of amorphous InGaZnO₄, where that layer comes nearest to the defect. A formation energy has the Fermi level there, and exchanges atoms with fcc Al and α-Ga. A solid element has its r²SCAN structure, a dense k-mesh, and no spin unless it's Cr, Mn, Fe, Co or Ni. A hybrid's energy for a metal is a doubtful zero, as the program often warned there of an unstable state, and its search lowered Co and Ni by 0.1 to 0.3 eV an atom. Atoms keep their numbers in the clean stack. The near atoms' places count from the defect's centre, with z across the layers. Each is at its periodic image nearest that, so a bond may cross the cell's edge. An IAO charge is an atom's charge in our DFT code's intrinsic atomic orbitals. A distortion includes any shift of whole layers against each other, which so small a cell can exaggerate.", "the_site_in_the_clean_stack_in_HSE06": {"atoms": [{"atom": "Ga7", "bonds_angstrom": ["O 1.819", "O 1.852", "O 1.898", "O 1.909"], "bond_angles_degrees": [99.5, 100.2, 101.9, 105.7, 120.0, 131.4], "iao_charge": 1.17}]}, "band_edges_eV": {"HSE06": {"amorphous InGaZnO₄": {"valence": 0.0, "conduction": 2.62}, "amorphous Al₂O₃": {"valence": 0.4, "conduction": 5.84}}, "HISS": {"amorphous InGaZnO₄": {"valence": 0.0, "conduction": 3.55}, "amorphous Al₂O₃": {"valence": 0.33, "conduction": 6.84}}, "TASK": {"amorphous InGaZnO₄": {"valence": 0.0, "conduction": 2.47}, "amorphous Al₂O₃": {"valence": 0.3, "conduction": 6.42}}, "r²SCAN": {"amorphous InGaZnO₄": {"valence": 0.0, "conduction": 1.51}, "amorphous Al₂O₃": {"valence": 0.37, "conduction": 4.74}}}, "lowest held charges as the Fermi level rises through the gap of amorphous InGaZnO₄": {"HSE06": ["+1", "0"], "HISS": ["+1", "0"], "TASK": ["0"], "r²SCAN": ["+1", "0"]}, "charge_transition_levels": [{"charges": "+1/0", "eV": {"HSE06": 0.97, "HISS": 1.55, "TASK": -0.1, "r²SCAN": 0.17}, "against amorphous InGaZnO₄": {"in the gap": ["HSE06", "HISS", "r²SCAN"], "under the valence edge": ["TASK"]}, "in_HSE06": {"both_charges_can_be_the_lowest": true, "mass_weighted_distortion_angstrom_root_u": 6.8, "note": "The two charges differ in their bonds, so the distortion and any relaxation energy include that rebonding, which may have a barrier.", "from the edges of amorphous InGaZnO₄, eV": {"over_valence": 0.97, "under_conduction": 1.65}, "from the edges of amorphous Al₂O₃, eV": {"over_valence": 0.57, "under_conduction": 4.86}, "at the fixed atoms of charge +1": {"vertical_level_eV": 2.56, "relaxation_energy_eV": 1.58}, "eV in a cell of twice the area": 1.01}}], "charge_states": [{"charge": "+1", "formation_energy_eV": {"HSE06": -3.77, "HISS": -4.4, "r²SCAN": -3.06}, "in_HSE06": {"net_spin_moment_mu_B": 1, "atoms": [{"atom": "Al271", "bonds_angstrom": {"O225": 1.769, "O102": 1.844, "O119": 1.891, "O117": 1.901, "O83": 1.952}, "iao_charge": 1.3}, {"atom": "O84", "bonds_angstrom": {"Ga14": 1.853, "Zn59": 2.053}, "bond_angles_degrees": [105.4], "iao_charge": -0.52, "iao_charge_in_the_clean_stack": -0.89}, {"atom": "In31", "bonds_angstrom": {"O130": 2.017, "O70": 2.044, "O112": 2.054, "O206": 2.25}, "bond_angles_degrees": [83.5, 92.4, 94.6, 97.4, 118.5, 144.1], "iao_charge": 1.26, "iao_charge_in_the_clean_stack": 1.25}, {"atom": "O117", "bonds_angstrom": {"Ga8": 1.864, "Al271": 1.901, "In25": 2.278}, "bond_angles_degrees": [93.3, 100.2, 106.0], "iao_charge": -0.83, "iao_charge_in_the_clean_stack": -0.82}], "new_bonds_angstrom": {"Ga8–O130": 2.14, "O83–Al271": 1.95, "O102–Al271": 1.84, "O117–Al271": 1.9, "O119–Al271": 1.89, "O225–Al271": 1.77}, "broken_bonds_angstrom": {"In31–O117": 2.6}, "largest_move_of_a_host_atom_angstrom": {"within 5 Å": 0.52, "beyond": 0.25}, "hirshfeld_spins": {"O84": 0.83}, "hyperfine_couplings_MHz": [{"atom": "O84", "isotope": "O-17", "isotropic": -51.9, "principal_values": [-318.0, 80.3, 82.1]}, {"atom": "Ga14", "isotope": "Ga-69", "isotropic": -137.7, "principal_values": [-141.5, -139.3, -132.4]}, {"atom": "O62", "isotope": "O-17", "isotropic": -38.1, "principal_values": [-75.3, -19.6, -19.5]}, {"atom": "Zn59", "isotope": "Zn-67", "isotropic": -13.5, "principal_values": [-14.8, -13.2, -12.5]}], "localised_orbitals": [{"eV": 2.05, "spin": "down", "filling": 0.0, "share_on_the_near_atoms": 0.78, "largest_shares": {"O84": 0.76}}], "included_correction_for_periodic_images_eV": 0.06, "near_atoms_angstrom": {"Al271": [0.0, -0.02, 0.01], "O225": [-1.11, -0.02, 1.39], "O102": [-0.69, -0.49, -1.64], "O117": [-0.42, 1.81, -0.31], "O119": [0.99, -1.6, 0.26], "O83": [1.67, 0.73, 0.67], "Ga8": [1.29, 2.56, -0.2], "Ga12": [2.76, -0.9, 0.18], "In25": [-1.37, 2.09, 1.74], "Al146": [-0.83, -1.04, 2.78], "Al168": [2.21, 0.45, 2.47], "O133": [0.77, -0.33, 3.24], "Al169": [0.95, -2.98, 1.39], "Ga2": [-0.59, -2.0, -2.73], "In39": [-1.18, 0.93, -3.13], "O113": [-0.46, -2.77, 2.41], "O84": [-2.64, -2.61, 0.26], "O70": [-2.48, 2.51, -2.54], "In31": [-1.45, 3.9, -1.46], "Ga14": [-4.11, -1.58, 0.68], "O130": [0.38, 4.41, -0.77], "Zn59": [-3.25, -3.83, -1.28], "O112": [-2.46, -5.46, -0.74], "O206": [-1.15, 4.86, -3.48]}}, "change of HSE06's formation energy in a cell of twice the area, eV": 0.0}, {"charge": "0", "formation_energy_eV": {"HSE06": -2.8, "HISS": -2.85, "r²SCAN": -2.89}, "in_HSE06": {"net_spin_moment_mu_B": 0, "atoms": [{"atom": "Al271", "bonds_angstrom": {"O225": 1.771, "O102": 1.843, "O119": 1.886, "O117": 1.907, "O83": 1.949}, "iao_charge": 1.3}, {"atom": "In31", "bonds_angstrom": {"O130": 2.02, "O112": 2.042, "O70": 2.05, "O206": 2.256}, "bond_angles_degrees": [82.6, 92.8, 94.9, 100.2, 117.1, 142.6], "iao_charge": 1.25, "iao_charge_in_the_clean_stack": 1.25}, {"atom": "O117", "bonds_angstrom": {"Ga8": 1.863, "Al271": 1.907, "In25": 2.331}, "bond_angles_degrees": [92.1, 99.8, 104.8], "iao_charge": -0.84, "iao_charge_in_the_clean_stack": -0.82}], "new_bonds_angstrom": {"Ga8–O130": 2.15, "O83–Al271": 1.95, "O84–Al182": 2.03, "O102–Al271": 1.84, "O117–Al271": 1.91, "O119–Al271": 1.89, "O225–Al271": 1.77}, "broken_bonds_angstrom": {"In31–O117": 2.58}, "largest_move_of_a_host_atom_angstrom": {"within 5 Å": 0.75, "beyond": 0.36}, "included_correction_for_periodic_images_eV": -0.02, "near_atoms_angstrom": {"Al271": [0.0, 0.0, 0.0], "O225": [-1.09, 0.01, 1.4], "O102": [-0.67, -0.48, -1.65], "O119": [1.02, -1.57, 0.21], "O117": [-0.42, 1.83, -0.35], "O83": [1.68, 0.76, 0.64], "Ga8": [1.28, 2.58, -0.22], "Ga12": [2.79, -0.87, 0.15], "In25": [-1.36, 2.1, 1.77], "Al146": [-0.85, -1.04, 2.78], "Al168": [2.18, 0.47, 2.45], "O133": [0.76, -0.32, 3.23], "Al169": [0.97, -2.94, 1.34], "Ga2": [-0.55, -2.01, -2.72], "In39": [-1.17, 0.93, -3.12], "O113": [-0.43, -2.72, 2.35], "O84": [-2.53, -2.73, 0.6], "O70": [-2.48, 2.51, -2.54], "In31": [-1.47, 3.92, -1.44], "O130": [0.38, 4.44, -0.8], "O206": [-1.15, 4.86, -3.47], "O112": [-2.56, 5.48, -0.7]}}, "change of HSE06's formation energy in a cell of twice the area, eV": 0.04, "higher_forms_without_the_electronic_search": {"HSE06": [{"eV_higher": 0.09, "net_spin_moment_mu_B": 0, "new_bonds_angstrom": {"O84–Al271": 1.83, "O102–Al271": 1.79, "O119–Al271": 1.83, "O225–Al271": 1.75}}], "r²SCAN": [{"eV_higher": 0.09, "net_spin_moment_mu_B": 0, "new_bonds_angstrom": {"O84–Al271": 1.83, "O102–Al271": 1.79, "O119–Al271": 1.83, "O225–Al271": 1.76}}]}}], "to_add_to_HSE06's_formation_energies_eV": {"with Al from amorphous Al₂O₃ that is in equilibrium with the element O": 7.49}, "charges_tried_and_not_held": {"HSE06": {"+2": "the charge or a change of bonds went elsewhere in the stack", "−1": "an electron lay in the stack's own empty states, wholly or in part"}, "r²SCAN": {"+2": "a hole lay in the stack's own filled states, wholly or in part", "−1": "an electron lay in the stack's own empty states, wholly or in part"}}, "agreement_of_the_functionals": {"formation_energies_of_one_sign": "2 of 2"}, "run_times": ["r²SCAN relaxation in our DFT code, 14 runs (270 atoms): 71 to 688 s each on 16 vCPUs (AMD EPYC, AMD EPYC 9755, Intel Xeon).", "search of the defect's forms with the learned potential PET-MAD, 2 runs (270 atoms): 221 to 382 s each on 16 vCPUs (AMD EPYC).", "r²SCAN single point with a search for lower states in our DFT code, 3 runs (270 atoms): 135 to 316 s each on 16 vCPUs (AMD EPYC, Intel Xeon).", "r²SCAN rough single points on the proposed forms in our DFT code, 2 runs (270 atoms): 161 to 188 s each on 16 vCPUs (AMD EPYC 9755, Intel Xeon).", "relaxations with a learned potential, and not DFT, 4 runs (270 atoms): 7 to 20 s each on one shared H100.", "HSE06 relaxation in our DFT code (270 atoms): 19 s on one H200.", "HSE06 single point with a search for lower states in our DFT code (270 atoms): 35 s on one H200.", "HSE06 relaxation in our DFT code, 2 runs (270 atoms): 720 to 1,243 s each on 32 vCPUs (AMD EPYC 9755, Intel Xeon).", "HSE06 relaxation in our DFT code, 3 runs (270 atoms): 353 to 1,841 s each on 16 vCPUs (AMD EPYC, AMD EPYC 9755, Intel Xeon).", "HSE06 single point with a search for lower states in our DFT code, 3 runs (270 atoms): 963 to 1,332 s each on 32 vCPUs (AMD EPYC, Intel Xeon).", "HISS single point with a search for lower states in our DFT code, 2 runs (270 atoms): 967 to 1,742 s each on 32 vCPUs (Intel Xeon).", "HISS single point with a search for lower states in our DFT code (270 atoms): 63 s on one H100.", "TASK single point with a search for lower states in our DFT code, 3 runs (270 atoms): 129 to 432 s each on 16 vCPUs (AMD EPYC, Intel Xeon).", "HSE06 relaxation in our DFT code (540 atoms): 555 s on 60 vCPUs (Intel Xeon).", "HSE06 relaxation in our DFT code, 2 runs (540 atoms): 37 to 85 s each on one H100."]}